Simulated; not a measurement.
{"formula": "CsH2PO4", "space_group": "P2_1/m", "property": "the elastic constants, and the bulk, shear and Young's moduli", "method": {"name": "small strains, starting from the crystal as relaxed in BLYP", "program": "our DFT code", "run_in": "BLYP", "as_run": ["Our DFT code strained the relaxed crystal, in BLYP."], "in_general": "The cell is strained slightly along each independent direction, its atoms are relaxed, and the elastic constants are read from the stresses, in the ground state's own method and magnetic order. The moduli are Hill's means for a dense polycrystal at 0 K. They say how a perfect crystal gives at first, and nothing of when it yields or breaks. Our DFT code, VASP or ABINIT gives the forces and stresses, and our own scripts fit the constants to them. Outside our DFT code they also relax the atoms, and they correct VASP's stress for its cutoff.", "caveats": ["In the real crystal, the H of each of the shortest hydrogen bonds lies in one of two places at random. Here it lies midway between them."]}, "notes": ["Our DFT code strained the relaxed crystal, in BLYP."], "caution": "Some of these results are doubtful; see the notes after them.", "values": {"bulk_modulus_in_GPa": null, "shear_modulus_in_GPa": null, "Young's_modulus_in_GPa": null}, "structure": {"cell": {"a": 5.038, "b": 6.598, "c": 8.275, "beta": 109.5}, "sites": [["Cs", "2e", 0.4405, 0.25, 0.7301], ["H", "2a", 0, 0, 0], ["H", "2e", 0.6869, 0.25, 0.3375], ["P", "2e", 0.0379, 0.25, 0.2258], ["O", "2e", 0.3541, 0.25, 0.3163], ["O", "2e", 0.8985, 0.25, 0.3748], ["O", "4f", 0.0759, 0.555, 0.8827]], "relaxed_in": "BLYP", "starting_structure": "a calculated one from the Materials Project"}, "notes_on_the_results": {"notes": ["Stiffness: a strain of about 1% moves atoms by up to 0.33 Å, too far for the stresses to be taken as linear in it, so there are no reliable elastic constants. The crystal is very soft along that motion, or unstable. Atoms of the site O3 move furthest, one of them roughly along [1−11], under the strain ε₂ = +1%, ε₄ = −1.5% (x along a and y in the plane of a and b).", "A linear fit to the stresses all the same gives, in GPa, C₁₁ = 65.0, C₁₂ = 8.3, C₁₃ = 8.7, C₂₂ = 20.4, C₂₃ = 12.0, C₃₃ = 25.2, C₄₄ = −0.2, C₅₅ = 4.6, C₆₆ = 2.4, C₁₅ = 2.7, C₂₅ = −2.4, C₃₅ = 1.2, C₄₆ = −8.7 (atoms relaxed under strains of about 1%, x along a and y in the plane of a and b). By those the crystal would be mechanically unstable. These numbers may be far off, and don't count as results."]}, "run_times": {"this_calculation": ["Our DFT code, BLYP relaxation in a fixed cell for the elastic constants, 8 runs (16 atoms, 72 k-points): from 7 s (7 steps) to 23 s (10 steps) on 16 vCPUs, summing to 1.7 min."]}}